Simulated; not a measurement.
{"material": "amorphous SiO₂/largely crystalline HfO₂ with an oxide layer of 75% Nb and 25% Zr", "family": "dipole layers between amorphous silica and largely crystalline hafnia", "design": {"dopant": "Nb", "codopant": "Zr", "share": 25}, "added_cations_1e14_per_cm2": {"Nb": 5.44, "Zr": 1.81}, "method": "Learned potentials made this structure. NEP89 quenched the two films, and PET-MAD relaxed them, and then, with every mass set to 25 u, melted the middle of the stack at 5000 K, held it at 3200 K for 4.5 ps, cooled it to 1400 K in 9 ps and then to 100 K, and relaxed it. r²SCAN at 500 eV (PAW, Γ point, dipole correction) then relaxed it for up to 12 steps, towards 0.12 eV/Å. Atoms tagged 0 stayed where the potentials put them, and those tagged 2 moved as one body. The undoped stacks' and crystalline oxides' values were calculated beforehand in the DFT code, with the same PAW files. A threshold shift is the vacuum step of a blank, which is the same stack with a layer of HfO₂, less this stack's.", "check_against_measurements": "This method missed its check: for six elements, differences between mean shifts were 0.32 V off, where 0.25 was allowed and predicting no change gives 0.44. That supports a large change's direction, and not its size. The other quantities are unchecked. No measured shift was compared for Nb. No measured shift was compared for Zr.", "limits": "There is no silicon channel, gate metal or fixed charge, and the layer was put at the interface by hand. The potentials have no explicit long-range electrostatics. PET-MAD's energies favour large dipoles more than r²SCAN's do, so it probably exaggerates differences between layers. The slab's free faces can set its gap. The melt's height is fixed by an assumed volume for each oxide, which the added thickness mostly repeats.", "note": "This is one small glass. Its step scatters from glass to glass by 0.6 to 1.2 V, depending on the layer, so only the mean of many is a prediction. A state's shares are as the DFT code divides it among the atoms, and another division would give other shares.", "zero_of_the_shifts": "The blank only adds HfO₂ to HfO₂, which should shift nothing, yet its vacuum step lies 0.26 ± 0.05 V from that of the stack with no layer, for an unknown cause. So the zero of these shifts is unsure by about that much, and those from the blank were mostly more negative than the measured ones. This layer's mean shift is negative from the blank and positive from the stack with no layer, so the calculation doesn't show which way it moves a threshold.", "threshold_shift_of_all_cells_V": {"mean": -0.156, "standard_error": 0.06, "cells": 126, "mean_from_the_stack_with_no_layer": 0.112}, "r2SCAN": {"vacuum_step_hafnia_less_silica_eV": -1.364, "slab_gap_eV": 3.457, "highest_filled_state_shares": {"O": 0.95, "Si": 0.0, "Hf": 0.04, "Nb": 0.01, "Zr": 0.0}, "lowest_empty_state_shares": {"O": 0.3, "Si": 0.01, "Hf": 0.02, "Nb": 0.59, "Zr": 0.09}, "threshold_shift_V": 0.025, "largest_force_left_eV_per_angstrom": 0.067, "dopants": {"Nb": {"effective_coordination_number": 4.31, "oxygen_bond_angstrom": 1.896, "share_of_its_oxygens_on_Si": 0.23, "share_of_its_oxygens_on_Hf": 0.46}, "Zr": {"effective_coordination_number": 4.67, "oxygen_bond_angstrom": 2.045, "share_of_its_oxygens_on_Si": 0.4, "share_of_its_oxygens_on_Hf": 0.3}}, "Si_O_Si_bridges": 42, "oxygens_on_one_Si": 12, "O_O_bonds": 0}, "structure_from_the_learned_potentials": {"cell_angstrom": [10.5, 10.5, 30.0], "elements": "O Si O O O O Si O O O Si O O O Si O O Si O Si O Si O O O Si O Si Si O Si Si O O O O Si O O O O O Si O O O O O Si Si Si Si O O O O O O O O Si O O Si Si Si O O Si O Si O Hf O O O Hf Hf Hf O O O Hf Hf O O O Hf Hf O O Hf O O O O Hf O O Hf Hf Hf O O O O O O Hf O Hf O O O O O Hf O Hf Hf O Hf O Hf O O O O O O Hf O Hf O O O O O Hf Hf O O O O O O O Nb O O O O Nb Zr O O O Nb O O O Nb O O O O Zr Nb O Nb O", "tags": "101011110110010110111010100010111101110000100001001010100100000101101100222222211122122112121111122112221122211121212121212121212211221212111211111111111111111111111111111", "positions_angstrom": [[1.561, 1.109, 19.379], [9.276, 6.598, 8.888], [1.082, 10.001, 9.924], [2.996, 5.014, 5.171], [7.368, 2.489, 11.07], [7.011, 8.053, 10.634], [2.541, 3.724, 12.516], [10.061, 6.489, 12.728], [1.563, 6.036, 6.902], [8.321, 4.584, 12.334], [0.507, 9.405, 11.326], [9.256, 2.443, 7.456], [2.486, 1.594, 8.896], [4.663, 10.146, 13.173], [8.118, 1.306, 7.345], [8.091, 0.014, 10.975], [7.077, 1.542, 18.091], [5.619, 5.34, 8.442], [3.131, 0.27, 11.267], [2.527, 0.218, 9.771], [9.295, 2.182, 12.938], [3.418, 9.474, 7.425], [0.397, 0.088, 12.466], [8.483, 7.932, 8.37], [0.66, 5.75, 17.488], [4.455, 5.193, 5.874], [5.246, 6.572, 5.512], [1.819, 4.564, 6.238], [4.557, 10.013, 11.541], [4.248, 5.209, 7.532], [3.368, 8.595, 18.105], [0.945, 3.444, 10.292], [1.482, 2.57, 13.05], [0.147, 4.601, 11.072], [0.328, 7.123, 8.834], [1.462, 8.205, 11.879], [8.089, 8.966, 11.433], [2.453, 3.643, 10.875], [0.644, 3.569, 8.743], [4.739, 2.2, 7.588], [10.146, 8.079, 6.46], [4.772, 8.794, 6.849], [9.44, 5.475, 11.632], [6.522, 4.073, 7.923], [7.016, 1.912, 6.311], [3.622, 9.763, 9.028], [6.17, 6.789, 7.97], [5.619, 0.446, 10.739], [5.922, 2.996, 6.832], [5.887, 7.631, 6.596], [7.065, 1.075, 10.348], [8.675, 8.676, 6.944], [3.354, 10.174, 18.408], [8.685, 10.321, 6.993], [0.326, 2.034, 10.787], [0.257, 4.085, 6.135], [2.465, 3.141, 6.76], [8.77, 6.179, 10.349], [2.119, 8.528, 7.278], [7.323, 1.287, 8.759], [10.026, 3.853, 7.589], [3.101, 0.407, 6.692], [5.366, 3.873, 5.572], [5.692, 7.173, 11.044], [0.922, 7.451, 7.341], [7.954, 3.014, 12.498], [0.232, 4.246, 14.806], [9.201, 5.213, 7.989], [0.246, 1.71, 12.383], [5.42, 5.833, 10.046], [3.167, 1.871, 7.44], [7.318, 8.254, 6.106], [9.717, 2.396, 23.299], [8.362, 9.4, 24.76], [3.111, 5.896, 24.77], [8.361, 5.896, 24.761], [9.73, 5.895, 23.293], [7.06, 4.144, 24.399], [9.729, 9.397, 23.291], [9.474, 5.819, 21.158], [7.028, 2.243, 20.791], [6.958, 5.992, 20.926], [1.815, 7.646, 24.4], [7.066, 7.647, 24.391], [6.663, 5.567, 14.889], [8.303, 0.66, 22.809], [5.912, 2.398, 24.828], [0.229, 5.671, 19.582], [8.239, 7.585, 20.569], [3.053, 4.139, 22.818], [2.201, 3.384, 16.612], [1.807, 0.648, 24.407], [6.284, 4.084, 19.394], [4.243, 9.282, 21.265], [7.481, 6.736, 18.589], [4.024, 2.298, 18.039], [5.594, 6.018, 19.349], [0.659, 2.396, 24.829], [5.582, 4.144, 23.015], [2.308, 1.379, 17.328], [2.996, 4.323, 20.661], [4.477, 5.897, 23.297], [0.334, 4.144, 23.016], [5.922, 5.902, 24.819], [9.964, 7.641, 19.237], [1.806, 9.44, 20.84], [3.066, 7.648, 22.815], [5.581, 0.65, 23.015], [4.465, 2.398, 23.306], [1.301, 3.822, 19.718], [10.374, 2.344, 19.4], [4.29, 5.986, 21.134], [5.923, 9.395, 24.821], [6.774, 3.016, 13.573], [5.592, 7.648, 23.003], [4.446, 7.774, 19.004], [7.06, 0.649, 24.398], [9.527, 2.48, 21.213], [4.477, 9.398, 23.299], [7.903, 0.374, 20.734], [3.103, 2.399, 24.788], [3.015, 7.723, 20.763], [8.304, 4.137, 22.811], [7.931, 4.112, 20.743], [0.67, 5.9, 24.824], [9.382, 0.541, 19.349], [3.111, 9.399, 24.771], [3.825, 2.486, 21.035], [0.333, 0.651, 23.016], [3.052, 0.66, 22.82], [4.001, 4.238, 16.949], [2.936, 0.345, 15.71], [1.808, 4.144, 24.406], [8.354, 2.398, 24.778], [9.49, 9.345, 21.183], [0.344, 7.647, 23.006], [8.062, 7.452, 15.845], [8.317, 7.649, 22.806], [3.346, 0.477, 20.566], [0.311, 9.541, 19.518], [5.436, 8.621, 15.28], [0.669, 9.394, 24.822], [7.067, 9.138, 20.396], [3.975, 5.176, 15.189], [1.737, 6.07, 20.831], [0.195, 2.231, 17.314], [2.901, 8.121, 13.931], [7.49, 5.964, 16.77], [4.047, 3.507, 13.029], [2.991, 8.235, 16.571], [5.632, 5.61, 17.293], [0.526, 9.617, 17.457], [0.196, 4.052, 16.493], [0.919, 7.792, 16.889], [8.767, 4.638, 16.68], [5.303, 3.119, 15.842], [2.004, 7.91, 18.824], [1.338, 6.941, 13.282], [4.583, 8.414, 11.142], [2.14, 5.29, 12.941], [5.851, 6.64, 12.574], [3.84, 9.426, 14.744], [0.672, 7.39, 14.987], [5.275, 0.599, 19.944], [7.776, 8.76, 13.01], [9.304, 4.141, 19.204], [6.754, 7.554, 14.186], [5.356, 4.137, 14.329], [3.764, 4.938, 18.891], [5.785, 2.149, 19.066], [9.625, 8.628, 11.076]]}, "structure_after_r2SCAN": {"cell_angstrom": [10.5, 10.5, 30.0], "elements": "O Si O O O O Si O O O Si O O O Si O O Si O Si O Si O O O Si O Si Si O Si Si O O O O Si O O O O O Si O O O O O Si Si Si Si O O O O O O O O Si O O Si Si Si O O Si O Si O Hf O O O Hf Hf Hf O O O Hf Hf O O O Hf Hf O O Hf O O O O Hf O O Hf Hf Hf O O O O O O Hf O Hf O O O O O Hf O Hf Hf O Hf O Hf O O O O O O Hf O Hf O O O O O Hf Hf O O O O O O O Nb O O O O Nb Zr O O O Nb O O O Nb O O O O Zr Nb O Nb O", "tags": "101011110110010110111010100010111101110000100001001010100100000101101100222222211122122112121111122112221122211121212121212121212211221212111211111111111111111111111111111", "positions_angstrom": [[1.757, 0.454, 19.508], [9.276, 6.598, 8.888], [1.136, 9.914, 9.952], [2.996, 5.014, 5.171], [7.42, 2.389, 11.069], [7.038, 7.987, 10.642], [2.613, 3.567, 12.477], [10.078, 6.354, 12.748], [1.563, 6.036, 6.902], [8.321, 4.487, 12.334], [0.561, 9.283, 11.342], [9.256, 2.443, 7.456], [2.486, 1.594, 8.896], [4.651, 9.945, 13.201], [8.118, 1.306, 7.345], [8.13, -0.091, 10.963], [7.26, 0.922, 18.131], [5.619, 5.34, 8.442], [3.179, 0.239, 11.274], [2.541, 0.209, 9.788], [9.374, 2.101, 12.897], [3.418, 9.474, 7.425], [0.421, -0.024, 12.46], [8.483, 7.932, 8.37], [0.862, 5.144, 17.596], [4.455, 5.193, 5.874], [5.246, 6.572, 5.512], [1.819, 4.564, 6.238], [4.573, 9.917, 11.554], [4.248, 5.209, 7.532], [3.596, 7.963, 18.199], [0.974, 3.364, 10.276], [1.584, 2.392, 12.985], [0.148, 4.471, 11.096], [0.328, 7.123, 8.834], [1.5, 8.1, 11.947], [8.14, 8.863, 11.448], [2.488, 3.574, 10.839], [0.644, 3.569, 8.743], [4.739, 2.2, 7.588], [10.146, 8.079, 6.46], [4.772, 8.794, 6.849], [9.449, 5.372, 11.624], [6.522, 4.073, 7.923], [7.016, 1.912, 6.311], [3.622, 9.763, 9.028], [6.17, 6.789, 7.97], [5.663, 0.347, 10.778], [5.922, 2.996, 6.832], [5.887, 7.631, 6.596], [7.099, 0.982, 10.35], [8.675, 8.676, 6.944], [3.551, 9.536, 18.534], [8.685, 10.321, 6.993], [0.395, 1.925, 10.743], [0.257, 4.085, 6.135], [2.465, 3.141, 6.76], [8.806, 6.119, 10.35], [2.119, 8.528, 7.278], [7.323, 1.287, 8.759], [10.026, 3.853, 7.589], [3.101, 0.407, 6.692], [5.366, 3.873, 5.572], [5.724, 7.107, 11.059], [0.922, 7.451, 7.341], [8.009, 2.898, 12.493], [0.388, 3.6, 14.985], [9.201, 5.213, 7.989], [0.305, 1.592, 12.341], [5.437, 5.789, 10.043], [3.167, 1.871, 7.44], [7.318, 8.254, 6.106], [9.921, 1.715, 23.418], [8.566, 8.719, 24.878], [3.315, 5.214, 24.888], [8.565, 5.214, 24.88], [9.933, 5.214, 23.411], [7.264, 3.462, 24.517], [9.933, 8.716, 23.409], [9.683, 5.133, 21.272], [7.25, 1.564, 20.876], [7.178, 5.33, 21.013], [2.019, 6.964, 24.518], [7.27, 6.965, 24.509], [6.667, 5.24, 14.927], [8.507, -0.021, 22.928], [6.116, 1.717, 24.946], [0.442, 5.012, 19.7], [8.445, 6.926, 20.685], [3.257, 3.457, 22.937], [2.324, 2.781, 16.808], [2.011, -0.033, 24.525], [6.509, 3.42, 19.517], [4.454, 8.609, 21.376], [7.637, 6.172, 18.661], [4.244, 1.661, 18.093], [5.803, 5.343, 19.451], [0.863, 1.715, 24.947], [5.786, 3.462, 23.133], [2.478, 0.78, 17.477], [3.195, 3.656, 20.779], [4.681, 5.215, 23.415], [0.537, 3.462, 23.135], [6.125, 5.22, 24.938], [10.17, 6.972, 19.384], [2.016, 8.766, 20.955], [3.27, 6.967, 22.934], [5.785, -0.031, 23.133], [4.669, 1.716, 23.424], [1.5, 3.157, 19.843], [10.565, 1.676, 19.514], [4.507, 5.311, 21.246], [6.126, 8.713, 24.939], [6.861, 2.798, 13.592], [5.796, 6.966, 23.121], [4.668, 7.117, 19.092], [7.264, -0.032, 24.516], [9.737, 1.824, 21.331], [4.68, 8.716, 23.417], [8.114, -0.293, 20.866], [3.307, 1.718, 24.906], [3.236, 7.057, 20.868], [8.508, 3.456, 22.929], [8.149, 3.442, 20.849], [0.874, 5.218, 24.942], [9.58, -0.13, 19.474], [3.315, 8.718, 24.889], [4.018, 1.814, 21.139], [0.537, -0.031, 23.134], [3.256, -0.022, 22.938], [4.128, 3.634, 17.047], [3.084, -0.177, 15.828], [2.012, 3.462, 24.524], [8.558, 1.717, 24.897], [9.703, 8.676, 21.308], [0.548, 6.966, 23.125], [8.199, 6.987, 15.902], [8.521, 6.967, 22.924], [3.565, -0.195, 20.673], [0.518, 8.87, 19.643], [5.63, 8.272, 15.23], [0.873, 8.712, 24.94], [7.27, 8.473, 20.563], [3.996, 4.705, 15.382], [1.951, 5.412, 20.938], [0.34, 1.59, 17.448], [3.017, 7.769, 13.961], [7.612, 5.486, 16.812], [4.123, 3.347, 12.968], [3.224, 7.651, 16.651], [5.834, 4.926, 17.396], [0.726, 8.95, 17.583], [0.298, 3.437, 16.664], [1.175, 7.176, 16.958], [8.895, 4.165, 16.745], [5.353, 2.613, 15.782], [2.237, 7.265, 18.923], [1.386, 6.75, 13.292], [4.595, 8.327, 11.123], [2.161, 5.088, 12.975], [5.928, 6.55, 12.574], [4.007, 9.046, 14.753], [0.78, 6.988, 15.042], [5.489, -0.052, 20.037], [7.876, 8.583, 13.025], [9.51, 3.479, 19.28], [6.986, 7.233, 14.19], [5.379, 3.796, 14.386], [3.965, 4.272, 19.015], [5.99, 1.496, 19.144], [9.673, 8.526, 11.064]]}, "run_times": ["melt and quench of 2 cells with the learned potential PET-MAD, 64 runs (171 atoms): 4,089 to 6,558 s each on 4 vCPUs (AMD EPYC).", "r²SCAN relaxation, 128 runs (171 atoms): 105 to 1,025 s each on 16 vCPUs (AMD EPYC, Intel Xeon).", "HSE06 single point, 4 runs (171 atoms): 503 to 756 s each on 16 vCPUs (AMD EPYC)."]}